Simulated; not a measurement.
{"formula": "U3O8(OH)2", "space_group": "P-1", "property": "infrared spectrum", "method": {"name": "r²SCAN, from the harmonic vibrations at Γ and the Born charges", "program": "dft", "known_error": "In our tests of r²SCAN on 200 measured infrared and Raman lines of 41 crystals, half of the frequencies were within 1.6% and nine in ten within 7%, soft ones worst, but no intensity was compared with a measurement."}, "notes": ["By symmetry, the optical modes are 21Ag, seen in Raman spectra alone; and 21Au, seen in infrared spectra alone.", "Only a few kinds of bond are examined in naming a mode's motion, so it may also stretch others.", "The lines are at their harmonic, transverse frequencies. Stability away from Γ wasn't calculated. Intensities are areas, averaged over directions and for a mole of the formula as it's written. A relative one has the largest as 100, and is null where symmetry forbids the line. Only the main shares of the kinetic energy are given.", "In our test on UO₂F₂, two programs' U–O stretches differed by 5 to 7%.", "Harmonic stretches of bonds to H lie several per cent above the real ones.", "The values leave out spin–orbit coupling.", "The remaining notes are on the crystal's structure and ground state.", "Where empty 5f levels set the gap, that in r²SCAN can be far narrower than a hybrid functional's, and we haven't tested it against measurement.", "With spin–orbit coupling a gap in r²SCAN is usually too narrow, so it needn't be nearer the real one than the gap without."], "caution": "Some of these results are doubtful; see the notes after them.", "structure": {"cell": {"a": 5.53, "b": 5.856, "c": 7.463, "alpha": 74.6, "beta": 72.29, "gamma": 73.58}, "sites": [["U", "1a", 0, 0, 0], ["U", "2i", 0.4487, 0.5616, 0.249], ["O", "2i", 0.0994, 0.9324, 0.2277], ["O", "2i", 0.2124, 0.3776, 0.3385], ["O", "2i", 0.3033, 0.6879, 0.9585], ["O", "2i", 0.3048, 0.6795, 0.5474], ["O", "2i", 0.3084, 0.2427, 0.851], ["H", "2i", 0.116, 0.7024, 0.5918]], "relaxed_in": "r²SCAN", "starting_structure": "a calculated one from the Materials Project"}, "values": {"infrared_active_lines": 21, "strongest_line_cm-1": 3560, "its_intensity_km_per_mol": 2733, "total_intensity_km_per_mol": 16053, "highest_polar_longitudinal_frequency_cm-1": 3583, "lines": [{"frequency_cm-1": 89, "symmetry": "Ag", "relative_intensity": null, "raman_active": true, "kinetic_energy": "O 71%, U 28%"}, {"frequency_cm-1": 94, "symmetry": "Ag", "relative_intensity": null, "raman_active": true, "kinetic_energy": "U 79%, O 21%"}, {"frequency_cm-1": 95, "symmetry": "Au", "relative_intensity": 2, "raman_active": false, "kinetic_energy": "U 57%, O 42%"}, {"frequency_cm-1": 105, "symmetry": "Ag", "relative_intensity": null, "raman_active": true, "kinetic_energy": "U 55%, O 43%"}, {"frequency_cm-1": 118, "symmetry": "Au", "relative_intensity": 1, "raman_active": false, "kinetic_energy": "O 58%, U 38%"}, {"frequency_cm-1": 133, "symmetry": "Au", "relative_intensity": 3, "raman_active": false, "kinetic_energy": "U 58%, O 42%"}, {"frequency_cm-1": 139, "symmetry": "Ag", "relative_intensity": null, "raman_active": true, "kinetic_energy": "U 52%, O 48%"}, {"frequency_cm-1": 161, "symmetry": "Au", "relative_intensity": 3, "raman_active": false, "kinetic_energy": "U 50%, O 50%"}, {"frequency_cm-1": 172, "symmetry": "Ag", "relative_intensity": null, "raman_active": true, "kinetic_energy": "O 81%, U 18%"}, {"frequency_cm-1": 179, "symmetry": "Au", "relative_intensity": 7, "raman_active": false, "kinetic_energy": "U 56%, O 43%"}, {"frequency_cm-1": 184, "symmetry": "Ag", "relative_intensity": null, "raman_active": true, "kinetic_energy": "O 80%"}, {"frequency_cm-1": 210, "symmetry": "Ag", "relative_intensity": null, "raman_active": true, "kinetic_energy": "O 90%"}, {"frequency_cm-1": 222, "symmetry": "Au", "relative_intensity": 19, "raman_active": false, "kinetic_energy": "O 80%"}, {"frequency_cm-1": 233, "symmetry": "Au", "relative_intensity": 22, "raman_active": false, "kinetic_energy": "O 89%"}, {"frequency_cm-1": 237, "symmetry": "Ag", "relative_intensity": null, "raman_active": true, "kinetic_energy": "O 90%"}, {"frequency_cm-1": 240, "symmetry": "Au", "relative_intensity": 9, "raman_active": false, "kinetic_energy": "O 83%"}, {"frequency_cm-1": 246, "symmetry": "Au", "relative_intensity": 4, "raman_active": false, "kinetic_energy": "O 94%"}, {"frequency_cm-1": 248, "symmetry": "Ag", "relative_intensity": null, "raman_active": true, "kinetic_energy": "O 97%"}, {"frequency_cm-1": 264, "symmetry": "Au", "relative_intensity": 11, "raman_active": false, "kinetic_energy": "O 96%"}, {"frequency_cm-1": 278, "symmetry": "Ag", "relative_intensity": null, "raman_active": true, "kinetic_energy": "O 83%, U 16%"}, {"frequency_cm-1": 291, "symmetry": "Ag", "relative_intensity": null, "raman_active": true, "kinetic_energy": "O 98%"}, {"frequency_cm-1": 294, "symmetry": "Au", "relative_intensity": 6, "raman_active": false, "kinetic_energy": "O 97%"}, {"frequency_cm-1": 313, "symmetry": "Ag", "relative_intensity": null, "raman_active": true, "kinetic_energy": "O 95%", "motion": "shifts OH groups"}, {"frequency_cm-1": 329, "symmetry": "Au", "relative_intensity": 57, "raman_active": false, "kinetic_energy": "O 84%, U 15%"}, {"frequency_cm-1": 365, "symmetry": "Au", "relative_intensity": 50, "raman_active": false, "kinetic_energy": "O 93%"}, {"frequency_cm-1": 385, "symmetry": "Ag", "relative_intensity": null, "raman_active": true, "kinetic_energy": "O 98%"}, {"frequency_cm-1": 409, "symmetry": "Au", "relative_intensity": 17, "raman_active": false, "kinetic_energy": "O 90%", "motion": "shifts OH groups"}, {"frequency_cm-1": 444, "symmetry": "Ag", "relative_intensity": null, "raman_active": true, "kinetic_energy": "O 94%", "motion": "shifts OH groups"}, {"frequency_cm-1": 488, "symmetry": "Au", "relative_intensity": 13, "raman_active": false, "kinetic_energy": "O 56%, H 43%"}, {"frequency_cm-1": 489, "symmetry": "Ag", "relative_intensity": null, "raman_active": true, "kinetic_energy": "O 95%", "motion": "stretches U–O"}, {"frequency_cm-1": 521, "symmetry": "Au", "relative_intensity": 62, "raman_active": false, "kinetic_energy": "O 64%, H 35%"}, {"frequency_cm-1": 576, "symmetry": "Ag", "relative_intensity": null, "raman_active": true, "kinetic_energy": "H 73%, O 26%", "motion": "turns OH groups"}, {"frequency_cm-1": 673, "symmetry": "Ag", "relative_intensity": null, "raman_active": true, "kinetic_energy": "O 91%", "motion": "stretches U–O"}, {"frequency_cm-1": 701, "symmetry": "Au", "relative_intensity": 83, "raman_active": false, "kinetic_energy": "O 96%", "motion": "stretches U–O"}, {"frequency_cm-1": 767, "symmetry": "Au", "relative_intensity": 56, "raman_active": false, "kinetic_energy": "O 79%", "motion": "stretches U–O"}, {"frequency_cm-1": 819, "symmetry": "Ag", "relative_intensity": null, "raman_active": true, "kinetic_energy": "O 96%", "motion": "stretches U–O"}, {"frequency_cm-1": 849, "symmetry": "Ag", "relative_intensity": null, "raman_active": true, "kinetic_energy": "O 62%, H 33%", "motion": "stretches U–O"}, {"frequency_cm-1": 853, "symmetry": "Au", "relative_intensity": 56, "raman_active": false, "kinetic_energy": "O 89%", "motion": "stretches U–O"}, {"frequency_cm-1": 884, "symmetry": "Au", "relative_intensity": 6, "raman_active": false, "kinetic_energy": "H 83%, O 16%", "motion": "turns OH groups"}, {"frequency_cm-1": 902, "symmetry": "Ag", "relative_intensity": null, "raman_active": true, "kinetic_energy": "H 61%, O 35%", "motion": "turns OH groups"}, {"frequency_cm-1": 3559, "symmetry": "Ag", "relative_intensity": null, "raman_active": true, "kinetic_energy": "H 94%", "motion": "stretches O–H"}, {"frequency_cm-1": 3560, "symmetry": "Au", "relative_intensity": 100, "raman_active": false, "kinetic_energy": "H 94%", "motion": "stretches O–H"}]}, "ground_state": {"method": "r²SCAN", "program": "dft", "energy_above_hull_meV_per_atom": 0, "magnetic_order": "none"}, "notes_on_the_results": {"notes": ["The second strongest line, at 701 cm⁻¹, is 83% as strong as the strongest, so a small error could make them change places.", "The Born charges, as means over directions and each element's atoms, are 6.05 for U, −1.95 for O and 0.67 for H. A line's dipole needn't follow from the mean Born charges, since their principal values run from 4.49 to 8.53 for U, from −5.02 to −0.60 for O and from 0.34 to 1.17 for H.", "The remaining notes are on the crystal's structure and ground state.", "Only estimates put some other structures of this formula higher, so one may still be lower. They rest on stored DFT results in the DFT code's r²SCAN+rVV10, shifted by a fit to the scale of the DFT code's r²SCAN. Only the shift depends on structures that a learned potential relaxed."]}, "run_times": {"this_property": ["r²SCAN DFPT Γ-point phonons, permittivity and Born charges with their ground state (15 atoms, 75 k-points, 144-point k-mesh for the field's response in a reduced basis, 600-point k-mesh for the sum of the electric susceptibility): 18 min on 16 vCPUs (AMD EPYC)."]}}